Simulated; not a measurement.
{"material": "amorphous Zr₀.₇Al₀.₃O₁.₈₅ on 4H-SiC", "family": "amorphous insulators on GaN and silicon carbide", "design": {"channel": "4H-SiC", "host": "Zr", "guest": "Al", "share": 0.3, "nitrogen": 0}, "what": "one periodic stack of amorphous Zr₀.₇Al₀.₃O₁.₈₅ and 4H-SiC(0001), with two interfaces", "formula": "Al10Zr24C120H24O75Si120", "method": "Quenched from the melt with the learned potential PET-MAD, and partly relaxed in r²SCAN with the channel's inner planes held. The barriers use this stack's line-up, HSE06 edges for the channel, and dielectric-dependent PBE0 edges for the vibrating glass. The channel is two mirrored halves, whose backs are capped with hydrogen and face each other across a gap.", "check_against_measurements": {"summary": "Barriers for holes were compared with 18 photoemission values from three groups, mostly of simple oxides on GaN. A change of insulator within one group's values was 0.63 eV off, against 1.03 eV for predicting no change, but among the metal oxides alone it was hardly better than predicting no change. Barriers for electrons failed the same check (1.6 eV off, no better than no change), and oxynitrides, the interface's own dipole and the other properties are unchecked.", "properties": {"barrier for holes": {"bar": "missed, with an error in a change of 0.63 eV, where 0.5 was allowed and predicting no change gives 1.03", "least_change_taken_as_resolved": "0.65 eV"}}, "failed": {"barrier for electrons": "an error in a change of 1.63 eV, against a bar of 0.50 and 1.60 for predicting no change"}}, "known_limit": "Against 12 measured cases on GaN and SiC, ten of this method's conduction edges were within about 0.8 eV, as often high as low. MgO's was about 3 eV too low, and that of an oxide of Al and Ti 1.5 eV too high. So a change in the barrier for electrons between insulators was no better than predicting none.", "caveats": ["By our own rule, a cell is partly crystallised if its cations' strongest Bragg peak is over half a perfect crystal's. Glassy ones have 0.15 to 0.4 of it, and some lie between.", "The hybrid's gaps of these glasses can miss those of real films by about 2 eV either way. Silica's is 9.9 eV against a measured 8.9 (Afanas'ev and Stesmans, 2000), and MgO's barriers on GaN are 2.3 eV for holes and 0.1 for electrons, against a measured 1.2 and 2.8 (Supardan and colleagues, 2019)."], "quench_ps": 13.8, "partly_crystallised": false, "strongest_bragg_peak_of_the_cations": 0.457, "barriers_ev": {"electrons": 0.636, "holes": 2.256}, "r2scan_gap_at_one_k_point_ev": 2.997, "largest_force_left_ev_angstrom": 0.112, "structure_from_learned_potential": {"lattice_angstrom": [[9.228, 5.328, 0.0], [-9.228, 5.328, 0.0], [0.0, 0.0, 43.443]], "sites_fractional": [["Si", 0.9955, 0.5027, 0.6308], ["Si", 0.1671, 0.8353, 0.6308], ["Si", 0.9992, 0.0025, 0.6307], ["Si", 0.1694, 0.3345, 0.6327], ["Si", 0.3301, 0.666, 0.6323], ["Si", 0.3323, 0.1664, 0.6331], ["Si", 0.4981, 0.5033, 0.6284], ["Si", 0.6671, 0.835, 0.6312], ["Si", 0.4989, 0.9994, 0.6306], ["Si", 0.6634, 0.3341, 0.6314], ["Si", 0.8299, 0.6667, 0.6301], ["Si", 0.8322, 0.1699, 0.6307], ["C", 0.1655, 0.6685, 0.6169], ["C", 0.3327, 0.0017, 0.6168], ["C", 0.1671, 0.167, 0.6173], ["C", 0.33, 0.5013, 0.6162], ["C", 0.4987, 0.8322, 0.6172], ["C", 0.4961, 0.3324, 0.6169], ["C", 0.6672, 0.6699, 0.6153], ["C", 0.833, 0.0022, 0.6165], ["C", 0.6649, 0.1677, 0.6166], ["C", 0.8289, 0.5003, 0.6159], ["C", 0.9992, 0.8344, 0.6169], ["C", 0.0015, 0.3362, 0.6177], ["Si", 0.1667, 0.6671, 0.5732], ["Si", 0.3331, 0.0007, 0.5731], ["Si", 0.1671, 0.1669, 0.5734], ["Si", 0.3321, 0.5002, 0.573], ["Si", 0.4996, 0.8327, 0.5733], ["Si", 0.4988, 0.3324, 0.5732], ["Si", 0.667, 0.6675, 0.5724], ["Si", 0.8333, 0.0003, 0.573], ["Si", 0.6663, 0.1669, 0.5731], ["Si", 0.8322, 0.4998, 0.5728], ["Si", 1.0, 0.8335, 0.573], ["Si", 0.0007, 0.3339, 0.5736], ["C", 0.1667, 0.5, 0.5585], ["C", 0.3333, 0.8333, 0.5585], ["C", 0.1667, 1.0, 0.5585], ["C", 0.3333, 0.3333, 0.5585], ["C", 0.5, 0.6667, 0.5585], ["C", 0.5, 0.1667, 0.5585], ["C", 0.6667, 0.5, 0.5585], ["C", 0.8333, 0.8333, 0.5585], ["C", 0.6667, 1.0, 0.5585], ["C", 0.8333, 0.3333, 0.5585], ["C", 0.0, 0.6667, 0.5585], ["C", 0.0, 0.1667, 0.5585], ["Si", 0.1667, 0.5, 0.5149], ["Si", 0.3333, 0.8333, 0.5149], ["Si", 0.1667, 1.0, 0.5149], ["Si", 0.3333, 0.3333, 0.5149], ["Si", 0.5, 0.6667, 0.5149], ["Si", 0.5, 0.1667, 0.5149], ["Si", 0.6667, 0.5, 0.5149], ["Si", 0.8333, 0.8333, 0.5149], ["Si", 0.6667, 1.0, 0.5149], ["Si", 0.8333, 0.3333, 0.5149], ["Si", 0.0, 0.6667, 0.5149], ["Si", 0.0, 0.1667, 0.5149], ["C", 0.1667, 0.6667, 0.5004], ["C", 0.3333, 0.0, 0.5004], ["C", 0.1667, 0.1667, 0.5004], ["C", 0.3333, 0.5, 0.5004], ["C", 0.5, 0.8333, 0.5004], ["C", 0.5, 0.3333, 0.5004], ["C", 0.6667, 0.6667, 0.5004], ["C", 0.8333, 0.0, 0.5004], ["C", 0.6667, 0.1667, 0.5004], ["C", 0.8333, 0.5, 0.5004], ["C", 0.0, 0.8333, 0.5004], ["C", 0.0, 0.3333, 0.5004], ["Si", 0.1667, 0.6667, 0.4569], ["Si", 0.3333, 0.0, 0.4569], ["Si", 0.1667, 0.1667, 0.4569], ["Si", 0.3333, 0.5, 0.4569], ["Si", 0.5, 0.8333, 0.4569], ["Si", 0.5, 0.3333, 0.4569], ["Si", 0.6667, 0.6667, 0.4569], ["Si", 0.8333, 0.0, 0.4569], ["Si", 0.6667, 0.1667, 0.4569], ["Si", 0.8333, 0.5, 0.4569], ["Si", 0.0, 0.8333, 0.4569], ["Si", 0.0, 0.3333, 0.4569], ["C", 1.0, 0.5, 0.4426], ["C", 0.1667, 0.8333, 0.4426], ["C", 0.0, 0.0, 0.4426], ["C", 0.1667, 0.3333, 0.4426], ["C", 0.3333, 0.6667, 0.4426], ["C", 0.3333, 0.1667, 0.4426], ["C", 0.5, 0.5, 0.4426], ["C", 0.6667, 0.8333, 0.4426], ["C", 0.5, 1.0, 0.4426], ["C", 0.6667, 0.3333, 0.4426], ["C", 0.8333, 0.6667, 0.4426], ["C", 0.8333, 0.1667, 0.4426], ["Si", 1.0, 0.5, 0.399], ["Si", 0.1667, 0.8333, 0.399], ["Si", 0.0, 0.0, 0.399], ["Si", 0.1667, 0.3333, 0.399], ["Si", 0.3333, 0.6667, 0.399], ["Si", 0.3333, 0.1667, 0.399], ["Si", 0.5, 0.5, 0.399], ["Si", 0.6667, 0.8333, 0.399], ["Si", 0.5, 1.0, 0.399], ["Si", 0.6667, 0.3333, 0.399], ["Si", 0.8333, 0.6667, 0.399], ["Si", 0.8333, 0.1667, 0.399], ["C", 0.1667, 0.6667, 0.3845], ["C", 0.3333, 0.0, 0.3845], ["C", 0.1667, 0.1667, 0.3845], ["C", 0.3333, 0.5, 0.3845], ["C", 0.5, 0.8333, 0.3845], ["C", 0.5, 0.3333, 0.3845], ["C", 0.6667, 0.6667, 0.3845], ["C", 0.8333, 0.0, 0.3845], ["C", 0.6667, 0.1667, 0.3845], ["C", 0.8333, 0.5, 0.3845], ["C", 0.0, 0.8333, 0.3845], ["C", 0.0, 0.3333, 0.3845], ["H", 0.1667, 0.6667, 0.3598], ["H", 0.3333, 0.0, 0.3598], ["H", 0.1667, 0.1667, 0.3598], ["H", 0.3333, 0.5, 0.3598], ["H", 0.5, 0.8333, 0.3598], ["H", 0.5, 0.3333, 0.3598], ["H", 0.6667, 0.6667, 0.3598], ["H", 0.8333, 0.0, 0.3598], ["H", 0.6667, 0.1667, 0.3598], ["H", 0.8333, 0.5, 0.3598], ["H", 0.0, 0.8333, 0.3598], ["H", 0.0, 0.3333, 0.3598], ["Si", 0.0016, 0.5028, 0.9981], ["Si", 0.1703, 0.8381, 0.9992], ["Si", 0.0046, 0.0042, 0.0007], ["Si", 0.1687, 0.3368, 0.0004], ["Si", 0.3346, 0.6676, 0.9994], ["Si", 0.3388, 0.1718, 0.9998], ["Si", 0.5032, 0.5039, 0.0005], ["Si", 0.6688, 0.838, 0.0014], ["Si", 0.4997, 0.0016, 0.9992], ["Si", 0.6708, 0.3383, 0.9983], ["Si", 0.834, 0.6741, 0.9987], ["Si", 0.8349, 0.1672, 0.9995], ["C", 0.1677, 0.669, 0.0133], ["C", 0.3358, 0.004, 0.0142], ["C", 0.1719, 0.1713, 0.0144], ["C", 0.3355, 0.5022, 0.0145], ["C", 0.5001, 0.8361, 0.0142], ["C", 0.5045, 0.3371, 0.0141], ["C", 0.6677, 0.6705, 0.0149], ["C", 0.8363, 0.0034, 0.015], ["C", 0.6682, 0.1695, 0.013], ["C", 0.8355, 0.5049, 0.0127], ["C", 0.0027, 0.836, 0.0139], ["C", 0.0002, 0.3355, 0.0139], ["Si", 0.1665, 0.6668, 0.0573], ["Si", 0.3338, 0.0006, 0.0578], ["Si", 0.1679, 0.1676, 0.0579], ["Si", 0.3337, 0.5004, 0.0579], ["Si", 0.4996, 0.8338, 0.0578], ["Si", 0.5009, 0.3338, 0.0578], ["Si", 0.6669, 0.6672, 0.0581], ["Si", 0.834, 0.0008, 0.0582], ["Si", 0.6669, 0.1673, 0.0573], ["Si", 0.8337, 0.5009, 0.0571], ["Si", 0.0004, 0.8334, 0.0576], ["Si", 0.9997, 0.3337, 0.0576], ["C", 0.1667, 0.5, 0.0723], ["C", 0.3333, 0.8333, 0.0723], ["C", 0.1667, 1.0, 0.0723], ["C", 0.3333, 0.3333, 0.0723], ["C", 0.5, 0.6667, 0.0723], ["C", 0.5, 0.1667, 0.0723], ["C", 0.6667, 0.5, 0.0723], ["C", 0.8333, 0.8333, 0.0723], ["C", 0.6667, 1.0, 0.0723], ["C", 0.8333, 0.3333, 0.0723], ["C", 0.0, 0.6667, 0.0723], ["C", 0.0, 0.1667, 0.0723], ["Si", 0.1667, 0.5, 0.1159], ["Si", 0.3333, 0.8333, 0.1159], ["Si", 0.1667, 1.0, 0.1159], ["Si", 0.3333, 0.3333, 0.1159], ["Si", 0.5, 0.6667, 0.1159], ["Si", 0.5, 0.1667, 0.1159], ["Si", 0.6667, 0.5, 0.1159], ["Si", 0.8333, 0.8333, 0.1159], ["Si", 0.6667, 1.0, 0.1159], ["Si", 0.8333, 0.3333, 0.1159], ["Si", 0.0, 0.6667, 0.1159], ["Si", 0.0, 0.1667, 0.1159], ["C", 0.1667, 0.6667, 0.1304], ["C", 0.3333, 0.0, 0.1304], ["C", 0.1667, 0.1667, 0.1304], ["C", 0.3333, 0.5, 0.1304], ["C", 0.5, 0.8333, 0.1304], ["C", 0.5, 0.3333, 0.1304], ["C", 0.6667, 0.6667, 0.1304], ["C", 0.8333, 0.0, 0.1304], ["C", 0.6667, 0.1667, 0.1304], ["C", 0.8333, 0.5, 0.1304], ["C", 0.0, 0.8333, 0.1304], ["C", 0.0, 0.3333, 0.1304], ["Si", 0.1667, 0.6667, 0.1739], ["Si", 0.3333, 0.0, 0.1739], ["Si", 0.1667, 0.1667, 0.1739], ["Si", 0.3333, 0.5, 0.1739], ["Si", 0.5, 0.8333, 0.1739], ["Si", 0.5, 0.3333, 0.1739], ["Si", 0.6667, 0.6667, 0.1739], ["Si", 0.8333, 0.0, 0.1739], ["Si", 0.6667, 0.1667, 0.1739], ["Si", 0.8333, 0.5, 0.1739], ["Si", 0.0, 0.8333, 0.1739], ["Si", 0.0, 0.3333, 0.1739], ["C", 1.0, 0.5, 0.1882], ["C", 0.1667, 0.8333, 0.1882], ["C", 0.0, 0.0, 0.1882], ["C", 0.1667, 0.3333, 0.1882], ["C", 0.3333, 0.6667, 0.1882], ["C", 0.3333, 0.1667, 0.1882], ["C", 0.5, 0.5, 0.1882], ["C", 0.6667, 0.8333, 0.1882], ["C", 0.5, 1.0, 0.1882], ["C", 0.6667, 0.3333, 0.1882], ["C", 0.8333, 0.6667, 0.1882], ["C", 0.8333, 0.1667, 0.1882], ["Si", 1.0, 0.5, 0.2318], ["Si", 0.1667, 0.8333, 0.2318], ["Si", 0.0, 0.0, 0.2318], ["Si", 0.1667, 0.3333, 0.2318], ["Si", 0.3333, 0.6667, 0.2318], ["Si", 0.3333, 0.1667, 0.2318], ["Si", 0.5, 0.5, 0.2318], ["Si", 0.6667, 0.8333, 0.2318], ["Si", 0.5, 1.0, 0.2318], ["Si", 0.6667, 0.3333, 0.2318], ["Si", 0.8333, 0.6667, 0.2318], ["Si", 0.8333, 0.1667, 0.2318], ["C", 0.1667, 0.6667, 0.2463], ["C", 0.3333, 0.0, 0.2463], ["C", 0.1667, 0.1667, 0.2463], ["C", 0.3333, 0.5, 0.2463], ["C", 0.5, 0.8333, 0.2463], ["C", 0.5, 0.3333, 0.2463], ["C", 0.6667, 0.6667, 0.2463], ["C", 0.8333, 0.0, 0.2463], ["C", 0.6667, 0.1667, 0.2463], ["C", 0.8333, 0.5, 0.2463], ["C", 0.0, 0.8333, 0.2463], ["C", 0.0, 0.3333, 0.2463], ["H", 0.1667, 0.6667, 0.271], ["H", 0.3333, 0.0, 0.271], ["H", 0.1667, 0.1667, 0.271], ["H", 0.3333, 0.5, 0.271], ["H", 0.5, 0.8333, 0.271], ["H", 0.5, 0.3333, 0.271], ["H", 0.6667, 0.6667, 0.271], ["H", 0.8333, 0.0, 0.271], ["H", 0.6667, 0.1667, 0.271], ["H", 0.8333, 0.5, 0.271], ["H", 0.0, 0.8333, 0.271], ["H", 0.0, 0.3333, 0.271], ["O", 0.4845, 0.9906, 0.668], ["Zr", 0.4417, 0.7877, 0.8706], ["O", 0.8281, 0.1652, 0.6682], ["Zr", 0.5841, 0.6059, 0.8227], ["O", 0.7066, 0.5359, 0.8446], ["Zr", 0.3584, 0.9851, 0.7012], ["O", 0.4403, 0.0163, 0.7847], ["O", 0.0105, 0.8138, 0.8435], ["O", 0.8213, 0.2356, 0.8314], ["O", 0.8452, 0.9925, 0.9107], ["O", 0.5328, 0.1452, 0.7243], ["O", 0.9549, 0.9228, 0.7725], ["Zr", 0.6575, 0.1315, 0.7636], ["O", 0.6384, 0.9511, 0.8592], ["O", 0.3294, 0.156, 0.6721], ["O", 0.5298, 0.6662, 0.7819], ["Zr", 0.7963, 0.4092, 0.8267], ["Zr", 0.7275, 0.837, 0.7636], ["O", 0.152, 0.8909, 0.8962], ["O", 0.5047, 0.4015, 0.7149], ["O", 0.3306, 0.6536, 0.9621], ["O", 0.8646, 0.5978, 0.7911], ["O", 0.0146, 0.0207, 0.9637], ["O", 0.6279, 0.4946, 0.9137], ["O", 0.4401, 0.22, 0.9065], ["O", 0.827, 0.8441, 0.717], ["O", 0.0203, 0.349, 0.9124], ["O", 0.4562, 0.976, 0.9007], ["Al", 0.1559, 0.1904, 0.8254], ["O", 0.7044, 0.1773, 0.9115], ["O", 0.5056, 0.5227, 0.6651], ["O", 0.2129, 0.0866, 0.8041], ["O", 0.9654, 0.666, 0.7244], ["O", 0.0754, 0.4805, 0.7206], ["Al", 0.8226, 0.5641, 0.7524], ["O", 0.8277, 0.6759, 0.6686], ["O", 0.3285, 0.4228, 0.9087], ["O", 0.5128, 0.5012, 0.9624], ["O", 0.6687, 0.8442, 0.9636], ["O", 0.2966, 0.2158, 0.7524], ["Al", 0.9493, 0.7911, 0.8032], ["Zr", 0.0802, 0.368, 0.7617], ["O", 0.9968, 0.0013, 0.6694], ["O", 0.6922, 0.9845, 0.7899], ["O", 0.2409, 0.6604, 0.8944], ["O", 0.981, 0.5135, 0.6672], ["Zr", 0.2822, 0.7955, 0.7881], ["O", 0.1151, 0.2867, 0.7991], ["Zr", 0.1022, 0.6991, 0.8663], ["Zr", 0.4565, 0.4676, 0.756], ["Zr", 0.4364, 0.1918, 0.8096], ["O", 0.4953, 0.9974, 0.9608], ["O", 0.6686, 0.3438, 0.9595], ["Zr", 0.9885, 0.9296, 0.8809], ["O", 0.6896, 0.6128, 0.7465], ["O", 0.217, 0.5948, 0.7717], ["O", 0.3613, 0.1835, 0.9612], ["Al", 0.3106, 0.2716, 0.8892], ["O", 0.5462, 0.7725, 0.9111], ["O", 0.4621, 0.6337, 0.8512], ["O", 0.5005, 0.6712, 0.7239], ["O", 0.9977, 0.4948, 0.9603], ["Al", 0.9396, 0.501, 0.705], ["O", 0.7316, 0.3637, 0.8778], ["O", 0.1881, 0.8578, 0.9618], ["O", 0.8318, 0.1563, 0.9611], ["O", 0.9924, 0.0679, 0.8462], ["Zr", 0.843, 0.0394, 0.6994], ["O", 0.1877, 0.3277, 0.6698], ["Zr", 0.291, 0.6277, 0.7152], ["O", 0.3193, 0.6616, 0.67], ["O", 0.2713, 0.4259, 0.7326], ["Zr", 0.0081, 0.1587, 0.9338], ["Al", 0.6057, 0.3165, 0.7061], ["O", 0.1412, 0.1273, 0.9038], ["Zr", 0.2282, 0.5141, 0.9278], ["O", 0.8207, 0.6897, 0.9616], ["Al", 0.5748, 0.181, 0.8846], ["Zr", 0.2292, 0.234, 0.707], ["Zr", 0.6788, 0.6946, 0.9315], ["Al", 0.153, 0.0232, 0.7652], ["O", 0.5111, 0.16, 0.8467], ["O", 0.0267, 0.1721, 0.7239], ["O", 0.2936, 0.7885, 0.8363], ["Zr", 0.8595, 0.3879, 0.9231], ["O", 0.7734, 0.7958, 0.812], ["O", 0.6467, 0.2926, 0.7896], ["O", 0.3071, 0.2652, 0.8497], ["O", 0.7027, 0.9935, 0.7337], ["O", 0.0009, 0.5403, 0.8373], ["Al", 0.5164, 0.3524, 0.941], ["Zr", 0.9989, 0.8332, 0.6973], ["O", 0.1686, 0.9925, 0.7221], ["O", 0.6599, 0.3346, 0.6685], ["Zr", 0.7958, 0.046, 0.8307], ["O", 0.6787, 0.8373, 0.6692], ["O", 0.4797, 0.408, 0.7991], ["Zr", 0.641, 0.9799, 0.9294], ["O", 0.1669, 0.8455, 0.6695], ["O", 0.3228, 0.8233, 0.7299], ["O", 0.7727, 0.4135, 0.7261], ["O", 0.1285, 0.8393, 0.7817], ["Al", 0.759, 0.5473, 0.8839], ["O", 0.8063, 0.7387, 0.8923], ["Zr", 0.6373, 0.6493, 0.6968], ["O", 0.9357, 0.581, 0.8991], ["O", 0.162, 0.337, 0.9625], ["O", 0.8686, 0.2771, 0.7645], ["Zr", 0.3092, 0.9948, 0.9293]]}, "structure_after_r2scan": {"lattice_angstrom": [[9.228, 5.328, 0.0], [-9.228, 5.328, 0.0], [0.0, 0.0, 43.443]], "sites_fractional": [["Si", 0.9957, 0.5008, 0.6308], ["Si", 0.1668, 0.8331, 0.6306], ["Si", 0.9993, 0.0008, 0.631], ["Si", 0.1688, 0.3324, 0.6327], ["Si", 0.3295, 0.6639, 0.6322], ["Si", 0.3324, 0.1644, 0.633], ["Si", 0.4976, 0.5012, 0.6287], ["Si", 0.6665, 0.8329, 0.6312], ["Si", 0.4986, 0.9975, 0.6305], ["Si", 0.6636, 0.3319, 0.6314], ["Si", 0.8293, 0.6639, 0.63], ["Si", 0.8319, 0.168, 0.631], ["C", 0.1653, 0.6666, 0.6168], ["C", 0.3326, 0.9999, 0.6168], ["C", 0.1668, 0.1652, 0.6174], ["C", 0.3298, 0.4993, 0.6163], ["C", 0.4985, 0.8305, 0.6173], ["C", 0.4966, 0.3312, 0.6171], ["C", 0.6665, 0.6678, 0.6155], ["C", 0.8329, 0.0005, 0.6168], ["C", 0.6649, 0.1659, 0.6167], ["C", 0.8291, 0.4982, 0.616], ["C", 0.9988, 0.8327, 0.6171], ["C", 0.001, 0.3344, 0.6178], ["Si", 0.1667, 0.6667, 0.5732], ["Si", 0.3331, 0.0003, 0.5731], ["Si", 0.167, 0.1665, 0.5734], ["Si", 0.332, 0.4998, 0.573], ["Si", 0.4996, 0.8323, 0.5733], ["Si", 0.4989, 0.3322, 0.5733], ["Si", 0.6669, 0.6672, 0.5725], ["Si", 0.8332, 0.0, 0.5731], ["Si", 0.6664, 0.1666, 0.5731], ["Si", 0.8321, 0.4994, 0.5728], ["Si", 0.9998, 0.8332, 0.5731], ["Si", 0.0006, 0.3336, 0.5736], ["C", 0.1667, 0.5, 0.5585], ["C", 0.3333, 0.8333, 0.5585], ["C", 0.1667, 1.0, 0.5585], ["C", 0.3333, 0.3333, 0.5585], ["C", 0.5, 0.6667, 0.5585], ["C", 0.5, 0.1667, 0.5585], ["C", 0.6667, 0.5, 0.5585], ["C", 0.8333, 0.8333, 0.5585], ["C", 0.6667, 1.0, 0.5585], ["C", 0.8333, 0.3333, 0.5585], ["C", 0.0, 0.6667, 0.5585], ["C", 0.0, 0.1667, 0.5585], ["Si", 0.1667, 0.5, 0.5149], ["Si", 0.3333, 0.8333, 0.5149], ["Si", 0.1667, 1.0, 0.5149], ["Si", 0.3333, 0.3333, 0.5149], ["Si", 0.5, 0.6667, 0.5149], ["Si", 0.5, 0.1667, 0.5149], ["Si", 0.6667, 0.5, 0.5149], ["Si", 0.8333, 0.8333, 0.5149], ["Si", 0.6667, 1.0, 0.5149], ["Si", 0.8333, 0.3333, 0.5149], ["Si", 0.0, 0.6667, 0.5149], ["Si", 0.0, 0.1667, 0.5149], ["C", 0.1667, 0.6667, 0.5004], ["C", 0.3333, 0.0, 0.5004], ["C", 0.1667, 0.1667, 0.5004], ["C", 0.3333, 0.5, 0.5004], ["C", 0.5, 0.8333, 0.5004], ["C", 0.5, 0.3333, 0.5004], ["C", 0.6667, 0.6667, 0.5004], ["C", 0.8333, 0.0, 0.5004], ["C", 0.6667, 0.1667, 0.5004], ["C", 0.8333, 0.5, 0.5004], ["C", 0.0, 0.8333, 0.5004], ["C", 0.0, 0.3333, 0.5004], ["Si", 0.1667, 0.6667, 0.4569], ["Si", 0.3333, 0.0, 0.4569], ["Si", 0.1667, 0.1667, 0.4569], ["Si", 0.3333, 0.5, 0.4569], ["Si", 0.5, 0.8333, 0.4569], ["Si", 0.5, 0.3333, 0.4569], ["Si", 0.6667, 0.6667, 0.4569], ["Si", 0.8333, 0.0, 0.4569], ["Si", 0.6667, 0.1667, 0.4569], ["Si", 0.8333, 0.5, 0.4569], ["Si", 0.0, 0.8333, 0.4569], ["Si", 0.0, 0.3333, 0.4569], ["C", 1.0, 0.5, 0.4426], ["C", 0.1667, 0.8333, 0.4426], ["C", 0.0, 0.0, 0.4426], ["C", 0.1667, 0.3333, 0.4426], ["C", 0.3333, 0.6667, 0.4426], ["C", 0.3333, 0.1667, 0.4426], ["C", 0.5, 0.5, 0.4426], ["C", 0.6667, 0.8333, 0.4426], ["C", 0.5, 1.0, 0.4426], ["C", 0.6667, 0.3333, 0.4426], ["C", 0.8333, 0.6667, 0.4426], ["C", 0.8333, 0.1667, 0.4426], ["Si", 1.0, 0.5, 0.399], ["Si", 0.1667, 0.8333, 0.399], ["Si", 0.0, 0.0, 0.399], ["Si", 0.1667, 0.3333, 0.399], ["Si", 0.3333, 0.6667, 0.399], ["Si", 0.3333, 0.1667, 0.399], ["Si", 0.5, 0.5, 0.399], ["Si", 0.6667, 0.8333, 0.399], ["Si", 0.5, 1.0, 0.399], ["Si", 0.6667, 0.3333, 0.399], ["Si", 0.8333, 0.6667, 0.399], ["Si", 0.8333, 0.1667, 0.399], ["C", 0.1667, 0.6667, 0.3845], ["C", 0.3333, 0.0, 0.3845], ["C", 0.1667, 0.1667, 0.3845], ["C", 0.3333, 0.5, 0.3845], ["C", 0.5, 0.8333, 0.3845], ["C", 0.5, 0.3333, 0.3845], ["C", 0.6667, 0.6667, 0.3845], ["C", 0.8333, 0.0, 0.3845], ["C", 0.6667, 0.1667, 0.3845], ["C", 0.8333, 0.5, 0.3845], ["C", 0.0, 0.8333, 0.3845], ["C", 0.0, 0.3333, 0.3845], ["H", 0.1667, 0.6667, 0.3598], ["H", 0.3333, 0.0, 0.3598], ["H", 0.1667, 0.1667, 0.3598], ["H", 0.3333, 0.5, 0.3598], ["H", 0.5, 0.8333, 0.3598], ["H", 0.5, 0.3333, 0.3598], ["H", 0.6667, 0.6667, 0.3598], ["H", 0.8333, 0.0, 0.3598], ["H", 0.6667, 0.1667, 0.3598], ["H", 0.8333, 0.5, 0.3598], ["H", 0.0, 0.8333, 0.3598], ["H", 0.0, 0.3333, 0.3598], ["Si", 0.0002, 0.4993, 0.9983], ["Si", 0.1691, 0.835, 0.9994], ["Si", 0.0033, 0.0008, 0.001], ["Si", 0.1674, 0.3331, 0.0005], ["Si", 0.3329, 0.6639, 0.9994], ["Si", 0.3376, 0.1683, 0.9998], ["Si", 0.5021, 0.5006, 0.0005], ["Si", 0.6675, 0.8342, 0.0015], ["Si", 0.4988, 0.9981, 0.9993], ["Si", 0.6696, 0.3348, 0.9985], ["Si", 0.8334, 0.6706, 0.999], ["Si", 0.8342, 0.1639, 0.9995], ["C", 0.1668, 0.6663, 0.0133], ["C", 0.3352, 0.0012, 0.0142], ["C", 0.1708, 0.1682, 0.0145], ["C", 0.3345, 0.4991, 0.0144], ["C", 0.499, 0.8326, 0.0141], ["C", 0.5033, 0.3341, 0.0141], ["C", 0.6667, 0.6673, 0.0149], ["C", 0.8351, 1.0, 0.015], ["C", 0.6675, 0.1665, 0.0129], ["C", 0.8346, 0.5019, 0.0129], ["C", 0.0019, 0.8332, 0.014], ["C", 0.9996, 0.3326, 0.0139], ["Si", 0.1663, 0.6664, 0.0573], ["Si", 0.3337, 0.0002, 0.0578], ["Si", 0.1678, 0.1671, 0.0579], ["Si", 0.3335, 0.4997, 0.0579], ["Si", 0.4993, 0.833, 0.0578], ["Si", 0.5007, 0.3333, 0.0578], ["Si", 0.6666, 0.6666, 0.0581], ["Si", 0.8337, 0.0001, 0.0581], ["Si", 0.6668, 0.1667, 0.0573], ["Si", 0.8335, 0.5003, 0.0571], ["Si", 0.0002, 0.8329, 0.0576], ["Si", 0.9996, 0.3331, 0.0576], ["C", 0.1667, 0.5, 0.0723], ["C", 0.3333, 0.8333, 0.0723], ["C", 0.1667, 1.0, 0.0723], ["C", 0.3333, 0.3333, 0.0723], ["C", 0.5, 0.6667, 0.0723], ["C", 0.5, 0.1667, 0.0723], ["C", 0.6667, 0.5, 0.0723], ["C", 0.8333, 0.8333, 0.0723], ["C", 0.6667, 1.0, 0.0723], ["C", 0.8333, 0.3333, 0.0723], ["C", 0.0, 0.6667, 0.0723], ["C", 0.0, 0.1667, 0.0723], ["Si", 0.1667, 0.5, 0.1159], ["Si", 0.3333, 0.8333, 0.1159], ["Si", 0.1667, 1.0, 0.1159], ["Si", 0.3333, 0.3333, 0.1159], ["Si", 0.5, 0.6667, 0.1159], ["Si", 0.5, 0.1667, 0.1159], ["Si", 0.6667, 0.5, 0.1159], ["Si", 0.8333, 0.8333, 0.1159], ["Si", 0.6667, 1.0, 0.1159], ["Si", 0.8333, 0.3333, 0.1159], ["Si", 0.0, 0.6667, 0.1159], ["Si", 0.0, 0.1667, 0.1159], ["C", 0.1667, 0.6667, 0.1304], ["C", 0.3333, 0.0, 0.1304], ["C", 0.1667, 0.1667, 0.1304], ["C", 0.3333, 0.5, 0.1304], ["C", 0.5, 0.8333, 0.1304], ["C", 0.5, 0.3333, 0.1304], ["C", 0.6667, 0.6667, 0.1304], ["C", 0.8333, 0.0, 0.1304], ["C", 0.6667, 0.1667, 0.1304], ["C", 0.8333, 0.5, 0.1304], ["C", 0.0, 0.8333, 0.1304], ["C", 0.0, 0.3333, 0.1304], ["Si", 0.1667, 0.6667, 0.1739], ["Si", 0.3333, 0.0, 0.1739], ["Si", 0.1667, 0.1667, 0.1739], ["Si", 0.3333, 0.5, 0.1739], ["Si", 0.5, 0.8333, 0.1739], ["Si", 0.5, 0.3333, 0.1739], ["Si", 0.6667, 0.6667, 0.1739], ["Si", 0.8333, 0.0, 0.1739], ["Si", 0.6667, 0.1667, 0.1739], ["Si", 0.8333, 0.5, 0.1739], ["Si", 0.0, 0.8333, 0.1739], ["Si", 0.0, 0.3333, 0.1739], ["C", 1.0, 0.5, 0.1882], ["C", 0.1667, 0.8333, 0.1882], ["C", 0.0, 0.0, 0.1882], ["C", 0.1667, 0.3333, 0.1882], ["C", 0.3333, 0.6667, 0.1882], ["C", 0.3333, 0.1667, 0.1882], ["C", 0.5, 0.5, 0.1882], ["C", 0.6667, 0.8333, 0.1882], ["C", 0.5, 1.0, 0.1882], ["C", 0.6667, 0.3333, 0.1882], ["C", 0.8333, 0.6667, 0.1882], ["C", 0.8333, 0.1667, 0.1882], ["Si", 1.0, 0.5, 0.2318], ["Si", 0.1667, 0.8333, 0.2318], ["Si", 0.0, 0.0, 0.2318], ["Si", 0.1667, 0.3333, 0.2318], ["Si", 0.3333, 0.6667, 0.2318], ["Si", 0.3333, 0.1667, 0.2318], ["Si", 0.5, 0.5, 0.2318], ["Si", 0.6667, 0.8333, 0.2318], ["Si", 0.5, 1.0, 0.2318], ["Si", 0.6667, 0.3333, 0.2318], ["Si", 0.8333, 0.6667, 0.2318], ["Si", 0.8333, 0.1667, 0.2318], ["C", 0.1667, 0.6667, 0.2463], ["C", 0.3333, 0.0, 0.2463], ["C", 0.1667, 0.1667, 0.2463], ["C", 0.3333, 0.5, 0.2463], ["C", 0.5, 0.8333, 0.2463], ["C", 0.5, 0.3333, 0.2463], ["C", 0.6667, 0.6667, 0.2463], ["C", 0.8333, 0.0, 0.2463], ["C", 0.6667, 0.1667, 0.2463], ["C", 0.8333, 0.5, 0.2463], ["C", 0.0, 0.8333, 0.2463], ["C", 0.0, 0.3333, 0.2463], ["H", 0.1667, 0.6667, 0.271], ["H", 0.3333, 0.0, 0.271], ["H", 0.1667, 0.1667, 0.271], ["H", 0.3333, 0.5, 0.271], ["H", 0.5, 0.8333, 0.271], ["H", 0.5, 0.3333, 0.271], ["H", 0.6667, 0.6667, 0.271], ["H", 0.8333, 0.0, 0.271], ["H", 0.6667, 0.1667, 0.271], ["H", 0.8333, 0.5, 0.271], ["H", 0.0, 0.8333, 0.271], ["H", 0.0, 0.3333, 0.271], ["O", 0.4858, 0.988, 0.668], ["Zr", 0.4431, 0.7759, 0.8702], ["O", 0.8285, 0.1619, 0.6686], ["Zr", 0.5855, 0.593, 0.8224], ["O", 0.708, 0.5245, 0.8448], ["Zr", 0.3574, 0.9749, 0.7011], ["O", 0.4398, 0.0039, 0.7849], ["O", 0.0113, 0.8022, 0.8437], ["O", 0.8243, 0.2245, 0.8333], ["O", 0.8416, 0.983, 0.9114], ["O", 0.5312, 0.1363, 0.7243], ["O", 0.9563, 0.914, 0.7727], ["Zr", 0.6542, 0.1175, 0.7637], ["O", 0.6404, 0.9404, 0.8599], ["O", 0.3283, 0.151, 0.672], ["O", 0.5313, 0.6554, 0.7818], ["Zr", 0.7956, 0.3946, 0.8275], ["Zr", 0.7294, 0.8279, 0.7639], ["O", 0.1535, 0.881, 0.8963], ["O", 0.5078, 0.3949, 0.7151], ["O", 0.3281, 0.6473, 0.9621], ["O", 0.8623, 0.5867, 0.791], ["O", 0.0125, 0.0147, 0.9638], ["O", 0.6279, 0.4873, 0.9138], ["O", 0.4406, 0.2114, 0.9067], ["O", 0.8279, 0.8379, 0.7172], ["O", 0.0213, 0.3425, 0.9129], ["O", 0.4566, 0.9671, 0.9007], ["Al", 0.1562, 0.1793, 0.8252], ["O", 0.7041, 0.1691, 0.9123], ["O", 0.5032, 0.5186, 0.6655], ["O", 0.2152, 0.0773, 0.8036], ["O", 0.9641, 0.6578, 0.7241], ["O", 0.0718, 0.4697, 0.7208], ["Al", 0.8221, 0.5556, 0.7522], ["O", 0.8258, 0.6706, 0.6686], ["O", 0.3295, 0.4112, 0.9091], ["O", 0.5117, 0.4959, 0.9624], ["O", 0.6662, 0.8371, 0.9636], ["O", 0.292, 0.2064, 0.7513], ["Al", 0.9503, 0.7794, 0.8034], ["Zr", 0.077, 0.3531, 0.7612], ["O", 0.9979, 0.9983, 0.6699], ["O", 0.6926, 0.9738, 0.7905], ["O", 0.2427, 0.6482, 0.894], ["O", 0.9838, 0.5133, 0.6673], ["Zr", 0.2809, 0.782, 0.788], ["O", 0.1146, 0.2739, 0.7986], ["Zr", 0.1038, 0.6876, 0.8665], ["Zr", 0.455, 0.4575, 0.7555], ["Zr", 0.4373, 0.1806, 0.81], ["O", 0.4935, 0.9908, 0.9609], ["O", 0.6666, 0.3382, 0.9598], ["Zr", 0.9906, 0.9184, 0.881], ["O", 0.6907, 0.6064, 0.7462], ["O", 0.2179, 0.5827, 0.7713], ["O", 0.3602, 0.1779, 0.9613], ["Al", 0.3101, 0.2602, 0.8893], ["O", 0.5442, 0.7622, 0.9112], ["O", 0.4659, 0.6226, 0.8512], ["O", 0.4981, 0.6612, 0.7239], ["O", 0.9948, 0.4887, 0.9606], ["Al", 0.9386, 0.4929, 0.7048], ["O", 0.7328, 0.3548, 0.8786], ["O", 0.1859, 0.8529, 0.9619], ["O", 0.8321, 0.1514, 0.9612], ["O", 0.994, 0.0564, 0.8462], ["Zr", 0.8389, 0.031, 0.699], ["O", 0.185, 0.3243, 0.6699], ["Zr", 0.2884, 0.6162, 0.7147], ["O", 0.3184, 0.6589, 0.67], ["O", 0.2703, 0.4161, 0.7319], ["Zr", 0.006, 0.1503, 0.9339], ["Al", 0.6058, 0.3076, 0.7061], ["O", 0.1403, 0.1179, 0.9039], ["Zr", 0.2309, 0.5053, 0.928], ["O", 0.8206, 0.6834, 0.9618], ["Al", 0.5749, 0.1715, 0.8853], ["Zr", 0.2244, 0.2242, 0.706], ["Zr", 0.679, 0.6873, 0.9319], ["Al", 0.1535, 0.0148, 0.7649], ["O", 0.5167, 0.1535, 0.8471], ["O", 0.0232, 0.1625, 0.724], ["O", 0.2938, 0.7749, 0.8362], ["Zr", 0.8596, 0.3803, 0.9237], ["O", 0.7744, 0.7837, 0.8118], ["O", 0.647, 0.2786, 0.7905], ["O", 0.3071, 0.2531, 0.8497], ["O", 0.7001, 0.9824, 0.7338], ["O", 0.9997, 0.5291, 0.8376], ["Al", 0.5149, 0.346, 0.9411], ["Zr", 0.9979, 0.8254, 0.697], ["O", 0.1679, 0.9806, 0.7223], ["O", 0.6618, 0.3306, 0.6686], ["Zr", 0.797, 0.0348, 0.8312], ["O", 0.679, 0.834, 0.6694], ["O", 0.4808, 0.3957, 0.7983], ["Zr", 0.6388, 0.9702, 0.9296], ["O", 0.1668, 0.8416, 0.6694], ["O", 0.3227, 0.8129, 0.7297], ["O", 0.7725, 0.4042, 0.7263], ["O", 0.128, 0.8271, 0.7822], ["Al", 0.7594, 0.5389, 0.8842], ["O", 0.8072, 0.7299, 0.8926], ["Zr", 0.6367, 0.643, 0.6967], ["O", 0.9368, 0.5731, 0.8992], ["O", 0.161, 0.33, 0.9625], ["O", 0.8664, 0.2625, 0.7651], ["Zr", 0.3103, 0.9869, 0.9299]]}, "definitions": "The barrier for holes is the channel's valence edge less the insulator's, and that for electrons is the insulator's conduction edge less the channel's. By our own rule, the glass's valence edge passes over one filled level for every 20 anions, which in oxides usually puts it 0.2 to 0.7 eV under the highest, and with nitrogen can put it further. Its conduction edge passes over up to as many empty levels that are spread over fewer than ten atoms.", "run_times": ["r²SCAN and HSE06 on the channel's crystal (8 atoms): 8 s on 16 vCPUs (Intel Xeon).", "melt, quench and vibrations of the glass with PET-MAD, 6 runs (114 atoms): 1,701 to 1,749 s each on 4 vCPUs (AMD EPYC).", "r²SCAN relaxation of the glass in the DFT code, 6 runs (114 atoms): 88 to 669 s each on 16 vCPUs (AMD EPYC).", "levels of the glass in the DFT code, once with HSE06 and twice with dielectric-dependent PBE0, 6 runs (114 atoms): 209 to 320 s each on 16 vCPUs (AMD EPYC).", "melt and quench of the insulator on the channel with PET-MAD, 10 runs (277 atoms): 839 to 2,415 s each on 16 vCPUs (AMD EPYC, Intel Xeon).", "r²SCAN relaxation of the stack in the DFT code, 10 runs (373 atoms): 201 to 491 s each on 16 vCPUs (AMD EPYC, Intel Xeon)."]}